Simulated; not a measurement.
{"formula": "MgZn2Ga3", "space_group": "R-3m", "property": "electric field gradients and quadrupole couplings", "method": {"name": "r²SCAN", "program": "dft", "known_error": "In our tests on 74 crystals, 83 quadrupole couplings of various elements lay typically 10% from the measured ones, and within 25% four times in five, though small ones can be far off."}, "notes": ["The gradients are for atoms at rest. Vzz is the tensor's principal value of largest size. A coupling is the size of eQVzz/h, for the isotope's tabulated quadrupole moment Q (Stone, IAEA, INDC(NDS)-0833, 2021). A site's number counts its element's sites in the structure's order."], "caution": "Some of these results are doubtful; see the notes after them.", "structure": {"cell": {"a": 5.424, "c": 24.568}, "sites": [["Mg", "6c", 0, 0, 0.1953], ["Zn", "3a", 0, 0, 0], ["Zn", "9e", 0.5, 0, 0], ["Ga", "18h", 0.1651, 0.8349, 0.5721]], "relaxed_in": "r²SCAN", "starting_structure": "a calculated one from the Alexandria database"}, "values": {"sites": {"Mg": {"Vzz_1e21_V_per_m2": 0.81, "asymmetry": 0.0, "isotope": "25Mg", "quadrupole_coupling_size_MHz": 3.91, "highest_NQR_line_MHz": 1.17}, "Zn1": {"Vzz_1e21_V_per_m2": 0.81, "asymmetry": 0.0, "isotope": "67Zn", "quadrupole_coupling_size_MHz": 2.4, "highest_NQR_line_MHz": 0.72}, "Zn2": {"Vzz_1e21_V_per_m2": 2.85, "asymmetry": 0.27, "isotope": "67Zn", "quadrupole_coupling_size_MHz": 8.41, "highest_NQR_line_MHz": 2.49}, "Ga": {"Vzz_1e21_V_per_m2": 3.43, "asymmetry": 0.57, "Vzz_axis": "towards a neighbouring Zn", "isotope": "69Ga", "quadrupole_coupling_size_MHz": 14.2, "highest_NQR_line_MHz": 7.47}}}, "ground_state": {"method": "r²SCAN", "program": "dft", "energy_above_hull_meV_per_atom": 95, "magnetic_order": "none"}, "notes_on_the_results": {"notes": ["At Ga, a coarser mesh of k-points changes the gradient by 5%.", "By Löwdin's projections, Ga's p orbital along the axis of Vzz holds 0.88 electrons, and the two across it 0.85 each on average. These counts move charge from anions to cations, so they compare only between sites with like neighbours, and to about 0.03 electron. In our tests an imbalance of under 0.2 electron followed the gradient poorly.", "At Mg, Zn1 and Zn2, a coarser mesh of k-points may change the gradient by up to a quarter, or by 0.04 × 10²¹ V/m² where it is small.", "The remaining notes are on the crystal's structure and ground state.", "The crystal's relaxation moved far from the starting structure."]}, "run_times": {"this_property": ["r²SCAN single point with electric field gradients (12 atoms, 1,323 k-points): 14 s on 16 vCPUs (AMD EPYC).", "r²SCAN single point with electric field gradients (12 atoms, 500 k-points): 19 s on 4 vCPUs (AMD EPYC).", "r²SCAN single point (12 atoms, 500 k-points): 25 s on 4 vCPUs (AMD EPYC).", "Together these used 6.7 vCPU-minutes."]}}